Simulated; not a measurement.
{"formula": "Pd8InTe2", "space_group": "C2/m", "property": "orbital make-up of the electronic states", "method": {"name": "r²SCAN, with Löwdin's projections of the states", "program": "our DFT code", "known_error": "In our tests on 61 crystals, our DFT code and VASP agreed within 0.05 eV on a centre and 1 point on a share nine times in ten, but another choice of orbitals often changes a share by 10 to 60% of itself, and typically moves a centre by 0.1 eV, or by 0.3 for an early metal's d and 0.7 for a metal's p."}, "notes": ["Our DFT code projects the states on free atoms' orbitals, made orthogonal by Löwdin's method, and our own script averages over energy, so counts and shares are approximate.", "A shell's centre is the mean energy of the middle 80% of its filled states, over all its element's atoms, and its marks are the means around their 10% and 90% points. Its count includes its share of the bonds, so a formally empty shell has one too.", "Energies are from the Fermi level, and states are counted down to −12 eV, or −17 for In 5s, In 5p, Te 5s and Te 5p. A shell may have gaps between its marks, so its centre is a mean and needn't be a level. Weight in a distant band can pull a mark far out, and the centre too.", "Densities of states are of both spins, and are converged to about 5%, except beside narrow peaks and in dips. Those at the Fermi level are averaged over about 0.1 eV, so beside a steep edge they take in its tail.", "The rest of the states lies in shells that aren't named, such as most elements' outer s, or in no orbital, as between the atoms. Most metals' empty p shells aren't projected on, so their neighbours' counts and shares take in part of that weight.", "These states are calculated without spin–orbit coupling, which would split In 5p and Te 5p."], "structure": {"cell": {"a": 15.335, "b": 4.105, "c": 6.349, "beta": 109.24}, "sites": [["Pd", "4i", 0.0857, 0, 0.4564], ["Pd", "4i", 0.1776, 0, 0.9361], ["Pd", "4i", 0.3611, 0, 0.7973], ["Pd", "4i", 0.4634, 0, 0.2576], ["In", "2a", 0, 0, 0], ["Te", "4i", 0.3073, 0, 0.338]], "relaxed_in": "r²SCAN", "starting_structure": "a calculated one from the Alexandria database"}, "values": {"filled_shells": {"Pd 4d": {"electrons_per_atom": 9.3, "centre_eV": -2.74, "lower_mark_eV": -4.7, "upper_mark_eV": -1.1}, "In 5s": {"electrons_per_atom": 1.1, "centre_eV": -6.34, "lower_mark_eV": -7.6, "upper_mark_eV": -1.5}, "In 5p": {"electrons_per_atom": 2.0, "centre_eV": -3.61, "lower_mark_eV": -5.6, "upper_mark_eV": -1.1}, "Te 5s": {"electrons_per_atom": 1.7, "centre_eV": -12.42, "lower_mark_eV": -13.4, "upper_mark_eV": -4.8}, "Te 5p": {"electrons_per_atom": 3.9, "centre_eV": -4.78, "lower_mark_eV": -6.5, "upper_mark_eV": -0.9}}, "states_at_the_fermi_level_per_eV_per_atom": 0.37, "mean_states_per_eV_per_atom_in_ranges_from_the_fermi_level": {"−1.5 to 0 eV": 0.96, "−0.3 to 0 eV": 0.41, "0 to 0.3 eV": 0.37, "0 to 1.5 eV": 0.36}, "shares_at_the_fermi_level_percent": {"Pd 4d": 58, "Te 5p": 23, "In 5p": 4, "In 5s": 3, "Te 5s": 2, "the rest": 10}, "states_at_the_fermi_level_per_eV_per_atom_of_its_element": {"Pd 4d": 0.3, "In 5s": 0.13, "In 5p": 0.18, "Te 5s": 0.041, "Te 5p": 0.47}}, "ground_state": {"method": "r²SCAN", "program": "our DFT code", "energy_above_hull_meV_per_atom": 10, "magnetic_order": "none"}, "notes_on_the_results": {"notes": ["Within 1.5 eV of the Fermi level the density of states, per eV and atom and averaged over about 0.1 eV, is highest (1.77) at the lower end of that range. Within 1.5 eV of the Fermi level it is lowest (0.27) at +0.45 eV."]}, "run_times": {"this_property": ["Our DFT code, r²SCAN single point with density of states (11 atoms, 486 k-points, 3,179-point k-mesh for the density of states): 82 s on 16 vCPUs (AMD EPYC)."]}}